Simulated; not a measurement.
{"formula": "K4La3PaS8", "space_group": "R-3m", "property": "altermagnetism and spin splitting", "method": {"name": "r²SCAN+rVV10", "program": "dft", "known_error": "Its classing of a given order agreed with a second analysis for all 137 antiferromagnets in our tests, so it is as sure as the calculated order and structure."}, "notes": ["These values belong to the calculated collinear order, which may well not be the real one, and another order would have others.", "The values leave out spin–orbit coupling.", "The remaining notes are on the crystal's structure and ground state.", "Few compounds of Pa have been made, so a missing competing phase is likelier than usual.", "A partly filled 5f shell has several states in r²SCAN, and a calculation can end in one that is up to 0.1 eV per atom above the lowest, with another gap and another ranking of the magnetic orders.", "The moments on protactinium are the spins alone, without the orbital moment, which opposes the spin and is usually as large or larger. The real moments on protactinium, and their order, may be quite different, or they may vanish.", "r²SCAN+rVV10 can give a metal moments that are too large, or that the real one lacks, and can choose the wrong order."], "caution": "The crystal's structure or ground state is in some doubt; see the notes after the results.", "structure": {"cell": {"a": 8.435, "c": 21.819}, "sites": [["K", "3a", 0, 0, 0], ["K", "9e", 0.5, 0, 0], ["La", "9d", 0.5, 0, 0.5], ["Pa", "3b", 0, 0, 0.5], ["S", "6c", 0, 0, 0.2387], ["S", "18h", 0.1605, 0.8395, 0.5703]], "relaxed_in": "r²SCAN+rVV10", "starting_structure": "a calculated one from the Alexandria database"}, "values": {"is_altermagnet": false, "largest_spin_moment_within_a_sphere_μB": 1.16}, "ground_state": {"method": "r²SCAN+rVV10", "program": "dft", "energy_above_hull_meV_per_atom": 31, "magnetic_order": "antiferromagnetic"}, "notes_on_the_results": {"notes": ["In the calculated order, spins are parallel out to 8.43 Å, and opposed in all of the Pa–Pa pairs at 8.75 Å and in all at 12.16 Å. The real crystal's pattern can be another.", "It isn't an altermagnet, since a translation takes one spin's atoms to the other's, which makes the two spins' bands the same at every k-point. None of the orders that were searched is one.", "The remaining notes are on the crystal's structure and ground state.", "The ground state's Fermi level lies about 0.6 eV above a gap of about 2.5 eV, with 4 electrons between them for every 32 atoms. r²SCAN puts the filled 5f levels of protactinium too high and the empty ones too low, which can close a gap."]}}